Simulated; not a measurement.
{"step": "Si(CH3)3(N(C(CH3)(NCH3))(CH3))* → Me-amd* + Si(CH3)3*", "abbreviations": {"Me-amd": "N,N'-dimethylacetamidinate, C4H9N2"}, "face": "Ir(111)", "about": "Part of a network of reactions for the thermal atomic layer deposition of Ir on itself. The slab was cut from the crystal at rev-vdW-DF2's lattice (a = 3.859 Å), and is 11.1 Å thick, with its lowest 67% of atoms held. In rev-vdW-DF2's tests of this slab with Cl, CO and an adatom, a finer k-mesh than the energies' moved an energy of adsorption by up to 0.02 eV (1.0%), a wider cell (where the site was the same) by 0.05 eV (2.3%), and more held layers by 0.06 eV (2.9%), where the percentages are of those energies' mean size.", "method": "Plane-wave PAW DFT in our DFT code. rev-vdW-DF2 made the structures and vibrations, from starts that learned potentials proposed, and r²SCAN+rVV10, optB88-vdW and RPBE are single points on those structures. optB88-vdW is close kin to rev-vdW-DF2, so their agreement shows little, and RPBE has no dispersion, so it binds large fragments too weakly. A star marks what is adsorbed. Each fragment is alone in its cell on a clean face, where a film that grows is crowded and rough. Energies are electronic, with no zero-point energy unless they say so. The slab is Ir150, with its lowest 100 atoms held, in a cell of 1.61 nm² by 30 Å, with a dipole correction. Its k-mesh is 2×2 shifted for structures and 3×3 shifted for energies, which are extrapolated from a Gaussian smearing of 0.2 eV. Each energy had a search for lower electronic states. rev-vdW-DF2's also tested for a magnet, and the other methods have spin only where it found one. Wavenumbers are with the slab held still, so by the reduced mass the stretch of a bond to one of its atoms is too low, by up to about half where that atom is much the lighter. Reactants and products are each at their lowest found, and apart, from runs that aren't among those timed here. For a metal complex that any cycle doses, a whole silane, H2, O2, O3 and N2O, that is only among the forms in which it lands from the gas. Free molecules and solids were relaxed in rev-vdW-DF2 too, in cells and meshes of their own, and each method has one cutoff for them and the slab. Atoms count as bonded within 1.22 times the sum of their covalent radii plus 0.1 Å, and hollows of different stacking aren't told apart.", "search": "The learned potential PET-MAD began 18 scans and 40 guesses with the bonds half made, and refined the lowest, which it also tried at 24 other places. Another learned potential climbed from 32 copies of the lowest tops. DFT tried 2 of the lowest paths, and a lower one may exist. Moves between sites and conformers are taken to be faster than the step. One calculator jumped between all these structures, which is the likely cause of any warning on its trajectory's energy.", "known_errors": ["Against 15 barriers of small molecules on Ru, Rh, Ir and NiAl, derived from measurements (three are those of functionals that match molecular beams, one of them RPBE), the mean absolute error was 0.41 eV (46% of the mean size) in rev-vdW-DF2, 0.50 (55%) in r²SCAN+rVV10, 0.35 (39%) in optB88-vdW and 0.16 (18%) in RPBE. On average rev-vdW-DF2 put the 7 from the gas 0.56 eV (77%) too low, the 5 splittings on the surface 0.29 eV (31%) too low and the 3 recombinations 0.28 eV (22%) too high. In rev-vdW-DF2, 29 differences between them of over 0.2 eV (0.87 on average) were 58% off, and 86% had the right sign. So rev-vdW-DF2 missed our pass mark (0.2 eV and 25%, with differences under 50% off and 85% right in sign). RPBE met it. Trends between faces are barely tested. No measured case had a halogen, a precursor or a large ligand, or was on Mo or a silicide.", "A random 162 steps were searched again on PET-MAD alone, about three times as hard and from another seed. In rev-vdW-DF2 its top was over 0.1 eV lower (about 14% of a typical barrier) in 24, and that much higher in 11. Only 10 of the lower ones were converged saddles that lead to the products, and those were at most 0.5 eV lower.", "As a test of the program alone, VASP made r²SCAN+rVV10 single points on the same structures for 1099 steps of smaller fragments without spin. Its barriers differed from our DFT code's by a mean 0.004 eV (0.6% of their mean size), and by at most 0.03."], "outcome": "The top is a saddle that was converged on DFT's forces, with a negative curvature along its mode. DFT relaxations from its two sides gave the structures before and after it. Those could stop at 0.05 eV/Å, so either may be a shelf and no true minimum.", "top_above_the_reactants_eV": {"rev-vdW-DF2": 0.84, "r²SCAN+rVV10": 0.92, "optB88-vdW": 0.8, "RPBE": 0.78, "range": "0.14 eV, 17% of their mean size (0.12 eV without RPBE)"}, "top_above_the_free_molecule_eV": {"rev-vdW-DF2": -1.13, "r²SCAN+rVV10": -1.53, "optB88-vdW": -1.15, "RPBE": 1.48, "range": "3.01 eV, 228% of their mean size (0.40 eV without RPBE)", "signs": "differ, but only by RPBE's"}, "reaction_energy_eV": {"rev-vdW-DF2": -1.03, "r²SCAN+rVV10": -1.08, "optB88-vdW": -1.07, "RPBE": -1.59, "range": "0.56 eV, 47% of their mean size (0.05 eV without RPBE)", "signs": "agree"}, "rates": {"about": "By transition-state theory, at kT/h over the highest in free energy of the top and the two sides, with no tunnelling, diffusion or count of equivalent paths. Where two fragments meet, a constant is per site, and is to be multiplied by both coverages. The adsorbate's atoms vibrate harmonically on a rigid slab, with imaginary modes and those under 50 cm⁻¹ raised to that, which understates the entropy of what is loosely bound.", "°C": [200, 300, 400], "forward": {"rev-vdW-DF2_zero_point_change_to_the_top_eV": -0.01, "rev-vdW-DF2_prefactor_over_the_top_at_300_°C_per_s": "2.3e+13", "log10_rate_constant_per_s": {"rev-vdW-DF2": [4.6, 6.1, 7.2], "r²SCAN+rVV10": [3.7, 5.4, 6.6], "optB88-vdW": [4.9, 6.4, 7.5], "RPBE": [5.2, 6.7, 7.7], "range": [1.5, 1.3, 1.1], "range_without_RPBE": [1.2, 1.0, 0.9]}}, "backward": {"rev-vdW-DF2_zero_point_change_to_the_top_eV": 0.01, "rev-vdW-DF2_prefactor_over_the_top_at_300_°C_per_s": "1.5e+11", "log10_rate_constant_per_s": {"rev-vdW-DF2": [-8.8, -5.3, -2.9], "r²SCAN+rVV10": [-10.2, -6.5, -3.9], "optB88-vdW": [-8.8, -5.4, -2.9], "RPBE": [-14.1, -9.7, -6.6], "range": [5.3, 4.4, 3.7], "range_without_RPBE": [1.4, 1.2, 1.0]}}, "from_the_gas": {"about": "Of an ideal gas that is trapped at every collision, and then either leaves or takes this step, on 15 sites a nm².", "collisions_per_site_and_s_at_10_Pa": [6400.0, 5800.0, 5400.0], "log10_chance_per_collision": {"rev-vdW-DF2": [0.0, -0.1, -0.6], "r²SCAN+rVV10": [0.0, 0.0, 0.0], "optB88-vdW": [0.0, 0.0, -0.5], "RPBE": [-25.0, -22.1, -20.1], "range": [25.0, 22.1, 20.1], "range_without_RPBE": [0.0, 0.1, 0.6]}}}, "in_rev-vdW-DF2": {"apart": {"Si(CH3)3(N(C(CH3)(NCH3))(CH3))*": "N to 2 Ir; C to 1 Ir; N to 1 Ir", "Me-amd*": "N to 1 Ir (×2)", "Si(CH3)3*": "Si to 1 Ir"}, "along_the_path": {"before": {"eV_against_the_top_on_the_structures_mesh": -0.56, "parting_N11–Si16_Å": 1.91, "bonded": "N to 1 Ir (×2)"}, "top": {"eV_against_the_top_on_the_structures_mesh": 0.0, "parting_N11–Si16_Å": 2.21, "bonded": "N to 1 Ir (×2); Si to 1 Ir"}, "after": {"eV_against_the_top_on_the_structures_mesh": -1.41, "parting_N11–Si16_Å": 3.84, "bonded": "N to 1 Ir (×2); Si to 1 Ir"}}, "at_the_top": {"bonds_to_the_slab_Å": {"N5–Ir(s)": [2.08], "N11–Ir(s)": [2.17], "Si16–Ir(s)": [2.92]}, "own_bonds_Å": {"C1–N5": 1.46, "N5–C6": 1.32, "C6–C7": 1.5, "C6–N11": 1.41, "N11–C12": 1.48, "N11–Si16": 2.21, "Si16–C17": 1.89, "Si16–C21": 1.92, "Si16–C25": 1.92}, "bader_charge_e": 0.16, "bader_charges_e": {"C1": 0.31, "N5": -1.07, "C6": 0.92, "C7": 0.01, "N11": -1.09, "C12": 0.29, "Si16": 2.44, "C17": -0.72, "C21": -0.65, "C25": -0.66}, "work_function_eV": {"clean": 5.75, "with_it": 4.44}, "d_band_centre_of_the_bonded_atoms_when_clean_eV": -2.13, "largest_move_of_a_slab_atom_Å": 0.12, "wavenumbers_cm-1": "155i 47 62 83 95 111 120 140 154 166 188 210 229 236 249 254 269 272 286 303 330 360 374 392 426 505 520 580 593 605 668 696 706 730 778 793 803 832 933 989 1002 1064 1079 1093 1101 1122 1182 1231 1239 1248 1345 1362 1366 1368 1372 1384 1385 1390 1407 1410 1424 1426 1429 1436 1453 1491 2834 2875 2881 2914 2942 2948 2955 2958 2959 2986 2999 3003 3004 3008 3027 3030 3043 3054", "structure_Å": "C1 0.00 0.00 2.88; H2 -1.03 -0.28 2.56; H3 0.14 1.06 2.63; H4 0.10 -0.14 3.97; N5 1.01 -0.78 2.16; C6 1.34 -1.96 2.64; C7 0.46 -2.65 3.65; H8 -0.58 -2.33 3.52; H9 0.50 -3.74 3.50; H10 0.77 -2.44 4.69; N11 2.56 -2.52 2.25; C12 2.90 -3.79 2.93; H13 2.20 -4.59 2.64; H14 3.90 -4.11 2.59; H15 2.91 -3.68 4.02; Si16 4.03 -1.01 2.94; C17 5.58 -2.06 3.17; H18 5.71 -2.89 2.45; H19 6.46 -1.41 3.04; H20 5.60 -2.49 4.19; C21 3.19 -1.01 4.66; H22 2.86 -1.98 5.05; H23 2.36 -0.29 4.72; H24 3.97 -0.64 5.35; C25 4.47 0.85 3.01; H26 4.80 1.04 4.05; H27 5.28 1.14 2.32; H28 3.59 1.49 2.81; Ir(s) 1.24 -0.41 0.12; Ir(s) 2.62 -2.79 0.10; Ir(s) 3.99 -0.45 0.08"}}, "notes": ["Si(CH3)3(N(C(CH3)(NCH3))(CH3))* is taken as it lands from the gas, with no full bond from its Si to the slab. A form with one may be much lower, and may be the one in which it lands on another face.", "Whatever has over nine atoms other than H is in a wider cell than the rest. Each energy is taken against its own cell's clean slab.", "In RPBE the reactant lies above the free molecule at this structure, so that method's rates here mean little."], "run_times": ["a search for a fragment's poses with the learned potential PET-MAD (178 atoms): 3,164 s on 16 vCPUs (Intel Xeon).", "a search for a step's saddles with the learned potential PET-MAD (178 atoms): 5,162 s on 16 vCPUs (Intel Xeon).", "rev-vdW-DF2 search for a saddle and its ends in our DFT code, with the learned potential PET-MAD choosing the steps (178 atoms): 3,042 s on 16 vCPUs (Intel Xeon).", "rev-vdW-DF2 relaxation of a slab in our DFT code (150 atoms): 177 s on 16 vCPUs (AMD EPYC).", "a run of our DFT code that needed more memory, 2 runs (150 to 178 atoms): 260 to 397 s each on 16 vCPUs (AMD EPYC, Intel Xeon).", "rev-vdW-DF2 single point on a slab in our DFT code, with a search for lower electronic states, 2 runs (150 to 178 atoms): 825 to 962 s each on 32 vCPUs (AMD EPYC, Intel Xeon).", "r²SCAN+rVV10 single point on a slab in our DFT code, with a search for lower electronic states, 2 runs (150 to 178 atoms): 475 to 2,137 s each on 16 vCPUs (AMD EPYC, Intel Xeon).", "optB88-vdW single point on a slab in our DFT code, with a search for lower electronic states, 2 runs (150 to 178 atoms): 189 to 349 s each on 16 vCPUs (AMD EPYC, Intel Xeon).", "RPBE single point on a slab in our DFT code, with a search for lower electronic states, 2 runs (150 to 178 atoms): 123 to 456 s each on 16 vCPUs (AMD EPYC, Intel Xeon).", "rev-vdW-DF2 single point on a slab in our DFT code, with a search for lower electronic states (150 atoms): 111 s on 16 vCPUs (AMD EPYC).", "searches for saddles and their ends with a learned potential, and not DFT (178 atoms): 18 s on one shared H100.", "rev-vdW-DF2 force constants of an adsorbate by finite differences in our DFT code, 5 runs (178 atoms): 1,979 to 3,181 s each on 16 vCPUs (AMD EPYC, Intel Xeon)."]}